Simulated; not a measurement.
{"formula": "LiAu2Br5", "space_group": "P1", "property": "band gap", "method": {"name": "HSE06, without phonons or spin–orbit coupling, but for the values that name the coupling", "program": "dft", "known_error": "In our one test on a compound with trivalent Cu, Ag or Au, the mixed-valent AgO, HSE06's gap was a few tenths of an eV narrower than the measured one, though it often overstates other metals' gaps between d levels."}, "notes": ["The change that spin–orbit coupling makes to the gap is from HSE06 made self-consistent with it.", "Coordinates of k are in the reciprocal axes of the conventional cell."], "caution": "The crystal's structure or ground state is in some doubt; see the notes after the results.", "structure": {"cell": {"a": 6.676, "b": 6.626, "c": 7.115, "alpha": 103.91, "beta": 124.64, "gamma": 97.45}, "sites": [["Li", "1a", 0, 0, 0], ["Au", "1a", 0.6898, 0.1637, 0.2884], ["Au", "1a", 0.905, 0.4989, 0.959], ["Br", "1a", 0.1508, 0.2787, 0.8784], ["Br", "1a", 0.4103, 0.9694, 0.3489], ["Br", "1a", 0.7224, 0.7637, 0.0816], ["Br", "1a", 0.7766, 0.6235, 0.6213], ["Br", "1a", 1.0362, 0.3789, 0.3071]], "relaxed_in": "r²SCAN+rVV10", "starting_structure": "a calculated one from the Alexandria database"}, "values": {"band_gap_eV": 1.23, "gap_type": "direct", "valence_top_at": "zone-boundary point k = (0, 0.5, −0.5)", "conduction_bottom_at": "zone-boundary point k = (0, 0.5, −0.5)", "least_direct_gap_eV": 1.23, "band_gap_with_spin_orbit_eV": 1.21, "gap_type_with_spin_orbit": "indirect, but nearly direct", "least_direct_gap_with_spin_orbit_eV": 1.22}, "ground_state": {"method": "r²SCAN+rVV10", "program": "dft", "energy_above_hull_meV_per_atom": 90, "band_gap_eV": 0.77, "band_gap_with_spin_orbit_eV": 0.75, "magnetic_order": "none"}, "notes_on_the_results": {"notes": ["In hindsight, the test on AgO probably shows no error of HSE06's.", "The remaining notes are on the crystal's structure and ground state.", "The crystal's relaxation moved far from the starting structure."]}, "run_times": {"this_property": ["HSE06 single point with band energies, 2 runs (8 atoms): 17 s (3×3×3 k-mesh, bands at 2 k-points) and 36 s (80 k-points, bands at 5 k-points) on 16 vCPUs (Intel Xeon).", "HSE06+SOC single point with band energies (8 atoms, 3×3×3 k-mesh, bands at 2 k-points): 2.5 min on 16 vCPUs (Intel Xeon).", "Together these used 55 vCPU-minutes."]}}